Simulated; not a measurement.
{"material": "amorphous Ga₀.₆Si₀.₄O₁.₄₆N₀.₁₆ on 4H-SiC", "family": "amorphous insulators on GaN and silicon carbide", "design": {"channel": "4H-SiC", "host": "Ga", "guest": "Si", "share": 0.4, "nitrogen": 0.1}, "what": "one cell of amorphous Ga₀.₆Si₀.₄O₁.₄₆N₀.₁₆", "formula": "Ga27N7O66Si18", "method": "Quenched from the melt with the learned potential PET-MAD, which also gave the vibrations, and relaxed with its cell in r²SCAN (our DFT code). The gap with vibrations is from one snapshot, so its difference from the gap at rest is noisy. A gap is at Γ. It passes over one filled level for every 20 anions, and up to as many empty ones that are spread over fewer than ten atoms. The optical permittivity is from r²SCAN in VASP.", "check_against_measurements": {"summary": "Barriers for holes were compared with 18 photoemission values from three groups, mostly of simple oxides on GaN. A change of insulator within one group's values was 0.63 eV off, against 1.03 eV for predicting no change, but among the metal oxides alone it was hardly better than predicting no change. Barriers for electrons failed the same check (1.6 eV off, no better than no change), and oxynitrides, the interface's own dipole and the other properties are unchecked.", "properties": {"barrier for holes": {"bar": "missed, with an error in a change of 0.63 eV, where 0.5 was allowed and predicting no change gives 1.03", "least_change_taken_as_resolved": "0.65 eV"}}, "failed": {"barrier for electrons": "an error in a change of 1.63 eV, against a bar of 0.50 and 1.60 for predicting no change"}}, "known_limit": "Against 12 measured cases on GaN and SiC, ten of this method's conduction edges were within about 0.8 eV, as often high as low. MgO's was about 3 eV too low, and that of an oxide of Al and Ti 1.5 eV too high. So a change in the barrier for electrons between insulators was no better than predicting none.", "caveats": ["By our own rule, a cell is partly crystallised if its cations' strongest Bragg peak is over half a perfect crystal's. Glassy ones have 0.15 to 0.4 of it, and some lie between.", "The hybrid's gaps of these glasses can miss those of real films by about 2 eV either way. Silica's is 9.9 eV against a measured 8.9 (Afanas'ev and Stesmans, 2000), and MgO's barriers on GaN are 2.3 eV for holes and 0.1 for electrons, against a measured 1.2 and 2.8 (Supardan and colleagues, 2019)."], "quench_ps": 14.1, "partly_crystallised": false, "density_g_cm3": 3.448, "optical_permittivity_zz": 2.724, "gap_ev": {"r2scan": 2.874, "hse06": 3.945, "dielectric_dependent_pbe0": 5.853, "dielectric_dependent_pbe0_with_vibrations": 5.702}, "cations": {"Ga": {"anions_around": 4.0, "median_bond_angstrom": 1.862}, "Si": {"anions_around": 4.0, "median_bond_angstrom": 1.63}}, "largest_force_left_ev_angstrom": 0.044, "structure_from_learned_potential": {"lattice_angstrom": [[11.991, 0.0, 0.0], [0.0, 11.991, 0.0], [0.0, 0.0, 11.991]], "sites_fractional": [["O", 0.5505, 0.7513, 0.0274], ["O", 0.9582, 0.6787, 0.4595], ["O", 0.3561, 0.8304, 0.9561], ["O", 0.1131, 0.2684, 0.519], ["Ga", 0.2062, 0.8087, 0.6889], ["Ga", 0.8499, 0.7928, 0.4656], ["Ga", 0.488, 0.221, 0.4794], ["Ga", 0.0968, 0.6802, 0.5236], ["O", 0.7286, 0.6996, 0.4789], ["O", 0.3439, 0.6835, 0.37], ["O", 0.3057, 0.571, 0.7857], ["Ga", 0.787, 0.5481, 0.9822], ["Si", 0.3278, 0.7965, 0.302], ["O", 0.7553, 0.6809, 0.8988], ["Ga", 0.6285, 0.7344, 0.8057], ["Si", 0.7642, 0.3299, 0.8218], ["Ga", 0.1478, 0.5279, 0.7356], ["O", 0.9965, 0.5978, 0.2256], ["O", 0.8462, 0.8474, 0.3229], ["Ga", 0.9909, 0.5609, 0.3638], ["O", 0.995, 0.9268, 0.1628], ["Ga", 0.5205, 0.26, 0.7297], ["O", 0.4523, 0.1519, 0.8017], ["Ga", 0.4166, 0.5589, 0.4028], ["O", 0.0295, 0.9539, 0.3732], ["O", 0.6738, 0.5081, 0.0728], ["Ga", 0.2121, 0.242, 0.6292], ["Si", 0.5283, 0.7145, 0.1573], ["O", 0.3302, 0.2605, 0.2057], ["O", 0.0523, 0.6903, 0.0513], ["O", 0.7654, 0.3188, 0.4664], ["O", 0.9479, 0.4214, 0.4137], ["O", 0.8277, 0.2697, 0.9186], ["Ga", 0.6816, 0.6256, 0.3434], ["O", 0.0903, 0.0535, 0.5477], ["O", 0.386, 0.5471, 0.5588], ["O", 0.528, 0.8785, 0.5286], ["O", 0.5236, 0.9637, 0.0377], ["O", 0.925, 0.8893, 0.5567], ["Ga", 0.3576, 0.4122, 0.6161], ["Si", 0.9064, 0.1915, 0.2474], ["Si", 0.8223, 0.3868, 0.365], ["O", 0.2694, 0.3749, 0.9494], ["Si", 0.043, 0.935, 0.5088], ["N", 0.4976, 0.5064, 0.9451], ["O", 0.5547, 0.9708, 0.3133], ["O", 0.7758, 0.5074, 0.3289], ["O", 0.5328, 0.8504, 0.8332], ["Si", 0.8411, 0.7464, 0.8027], ["N", 0.2199, 0.1779, 0.7655], ["Si", 0.1442, 0.4178, 0.9658], ["Ga", 0.1112, 0.173, 0.8735], ["Si", 0.5404, 0.4899, 0.0793], ["O", 0.0039, 0.2076, 0.3344], ["O", 0.3571, 0.7768, 0.6642], ["O", 0.5102, 0.2651, 0.3385], ["O", 0.1378, 0.8347, 0.541], ["O", 0.6273, 0.3304, 0.8273], ["Si", 0.2682, 0.1398, 0.2207], ["Ga", 0.1072, 0.1439, 0.4206], ["O", 0.1021, 0.5056, 0.8738], ["Si", 0.9262, 0.946, 0.2823], ["O", 0.1484, 0.6634, 0.6638], ["Ga", 0.4792, 0.9739, 0.1827], ["O", 0.7835, 0.4684, 0.8292], ["O", 0.3767, 0.4368, 0.33], ["O", 0.067, 0.3035, 0.9497], ["O", 0.8604, 0.0637, 0.2647], ["O", 0.7369, 0.4823, 0.6077], ["Si", 0.4299, 0.336, 0.2563], ["O", 0.2061, 0.8006, 0.2468], ["N", 0.0174, 0.0663, 0.926], ["N", 0.167, 0.8702, 0.82], ["Ga", 0.6417, 0.6076, 0.5712], ["Ga", 0.0305, 0.9258, 0.8655], ["O", 0.9107, 0.8401, 0.8636], ["O", 0.2994, 0.0351, 0.9117], ["Ga", 0.8683, 0.5154, 0.7001], ["O", 0.3563, 0.2687, 0.5658], ["O", 0.4813, 0.5887, 0.1565], ["N", 0.9159, 0.4863, 0.0385], ["O", 0.6368, 0.7184, 0.2359], ["O", 0.439, 0.3983, 0.7497], ["Ga", 0.0689, 0.4131, 0.5255], ["Ga", 0.1063, 0.8065, 0.1334], ["Si", 0.332, 0.0924, 0.7922], ["Ga", 0.3631, 0.4682, 0.8855], ["Ga", 0.4043, 0.635, 0.6873], ["Ga", 0.4482, 0.9021, 0.6519], ["O", 0.1608, 0.9108, 0.0326], ["O", 0.3605, 0.9001, 0.3837], ["O", 0.2369, 0.1253, 0.3514], ["Si", 0.4789, 0.959, 0.4248], ["Ga", 0.572, 0.4813, 0.8133], ["O", 0.9399, 0.2003, 0.1157], ["O", 0.43, 0.8031, 0.2014], ["Ga", 0.9243, 0.3262, 0.0236], ["O", 0.1587, 0.1383, 0.1417], ["N", 0.5841, 0.2869, 0.5914], ["O", 0.8225, 0.2982, 0.2634], ["O", 0.5689, 0.5696, 0.4374], ["O", 0.912, 0.6535, 0.7376], ["Ga", 0.0513, 0.0579, 0.0786], ["Si", 0.7134, 0.3405, 0.5868], ["O", 0.2063, 0.4098, 0.6488], ["O", 0.1236, 0.5427, 0.4524], ["O", 0.1258, 0.4759, 0.0868], ["Si", 0.0211, 0.5653, 0.0976], ["O", 0.7416, 0.79, 0.7212], ["O", 0.7934, 0.2971, 0.6921], ["Si", 0.4895, 0.8571, 0.9649], ["Si", 0.2494, 0.9091, 0.9297], ["O", 0.4613, 0.0741, 0.4909], ["O", 0.3488, 0.0408, 0.18], ["O", 0.3434, 0.9961, 0.6968], ["O", 0.5036, 0.3796, 0.1481], ["O", 0.0029, 0.4645, 0.6553], ["N", 0.5648, 0.6149, 0.7155]]}, "structure_after_r2scan": {"lattice_angstrom": [[12.238, -0.035, -0.15], [-0.035, 11.925, 0.031], [-0.15, 0.031, 11.69]], "sites_fractional": [["O", 0.5462, 0.7514, 0.0206], ["O", 0.9485, 0.672, 0.4652], ["O", 0.3548, 0.8324, 0.9477], ["O", 0.111, 0.2662, 0.5211], ["Ga", 0.2076, 0.8085, 0.6825], ["Ga", 0.8499, 0.7916, 0.4682], ["Ga", 0.4827, 0.2158, 0.4816], ["Ga", 0.09, 0.6756, 0.5211], ["O", 0.7273, 0.7026, 0.48], ["O", 0.3421, 0.6732, 0.358], ["O", 0.3091, 0.5717, 0.7851], ["Ga", 0.7915, 0.546, 0.9839], ["Si", 0.3296, 0.7927, 0.2988], ["O", 0.7591, 0.6814, 0.9003], ["Ga", 0.6308, 0.739, 0.8094], ["Si", 0.7658, 0.3337, 0.8211], ["Ga", 0.1544, 0.5286, 0.7379], ["O", 0.9986, 0.6085, 0.2278], ["O", 0.8479, 0.8409, 0.3186], ["Ga", 0.9732, 0.5567, 0.363], ["O", 0.9926, 0.9254, 0.1558], ["Ga", 0.5212, 0.2628, 0.7364], ["O", 0.4531, 0.1659, 0.8239], ["Ga", 0.4218, 0.5551, 0.3948], ["O", 0.0258, 0.9543, 0.3687], ["O", 0.6773, 0.5043, 0.0703], ["Ga", 0.2159, 0.2426, 0.6297], ["Si", 0.5307, 0.7162, 0.1558], ["O", 0.3329, 0.2562, 0.1949], ["O", 0.0558, 0.6883, 0.0459], ["O", 0.7501, 0.3198, 0.4594], ["O", 0.9394, 0.4136, 0.4148], ["O", 0.8276, 0.2691, 0.9199], ["Ga", 0.6836, 0.6282, 0.3403], ["O", 0.0957, 0.0487, 0.5486], ["O", 0.391, 0.548, 0.5546], ["O", 0.5289, 0.8754, 0.545], ["O", 0.5193, 0.9652, 0.0396], ["O", 0.9286, 0.8894, 0.5576], ["Ga", 0.3562, 0.4135, 0.6125], ["Si", 0.9009, 0.1865, 0.2463], ["Si", 0.816, 0.3837, 0.361], ["O", 0.2704, 0.3779, 0.9585], ["Si", 0.0436, 0.9327, 0.5067], ["N", 0.4962, 0.5095, 0.9471], ["O", 0.553, 0.9657, 0.3229], ["O", 0.7793, 0.5104, 0.3244], ["O", 0.5298, 0.8556, 0.8272], ["Si", 0.8398, 0.7518, 0.8022], ["N", 0.2274, 0.1832, 0.7713], ["Si", 0.1475, 0.4195, 0.9732], ["Ga", 0.1186, 0.1738, 0.8761], ["Si", 0.5463, 0.4877, 0.081], ["O", 0.9951, 0.2006, 0.3393], ["O", 0.3555, 0.7796, 0.6654], ["O", 0.5083, 0.2507, 0.3354], ["O", 0.1348, 0.8295, 0.5319], ["O", 0.6317, 0.3409, 0.8283], ["Si", 0.2678, 0.138, 0.2174], ["Ga", 0.1071, 0.1425, 0.4197], ["O", 0.1079, 0.5093, 0.8783], ["Si", 0.9233, 0.9415, 0.2755], ["O", 0.1454, 0.6638, 0.665], ["Ga", 0.4774, 0.9752, 0.1884], ["O", 0.7959, 0.4694, 0.8284], ["O", 0.3827, 0.4268, 0.3303], ["O", 0.0705, 0.3053, 0.9526], ["O", 0.8547, 0.0578, 0.2575], ["O", 0.7318, 0.4831, 0.6051], ["Si", 0.4325, 0.3279, 0.2523], ["O", 0.2096, 0.8042, 0.2428], ["N", 0.0196, 0.069, 0.9183], ["N", 0.1698, 0.8831, 0.808], ["Ga", 0.6396, 0.6106, 0.5708], ["Ga", 0.0358, 0.9259, 0.8629], ["O", 0.9202, 0.8357, 0.866], ["O", 0.2997, 0.0404, 0.9235], ["Ga", 0.8695, 0.517, 0.6942], ["O", 0.3538, 0.269, 0.563], ["O", 0.4933, 0.5865, 0.1634], ["N", 0.919, 0.4849, 0.043], ["O", 0.6416, 0.7261, 0.2313], ["O", 0.4387, 0.4, 0.7506], ["Ga", 0.0651, 0.4101, 0.5267], ["Ga", 0.1061, 0.8068, 0.1297], ["Si", 0.338, 0.1003, 0.8045], ["Ga", 0.3636, 0.4665, 0.8889], ["Ga", 0.405, 0.6379, 0.685], ["Ga", 0.4553, 0.901, 0.6741], ["O", 0.159, 0.9068, 0.0249], ["O", 0.3647, 0.8898, 0.3899], ["O", 0.2344, 0.1319, 0.3507], ["Si", 0.4789, 0.9521, 0.4361], ["Ga", 0.567, 0.4863, 0.8133], ["O", 0.9426, 0.1966, 0.1148], ["O", 0.4316, 0.8008, 0.199], ["Ga", 0.93, 0.3262, 0.0209], ["O", 0.16, 0.1352, 0.1342], ["N", 0.579, 0.2861, 0.5933], ["O", 0.8187, 0.2938, 0.2576], ["O", 0.5712, 0.5704, 0.4311], ["O", 0.897, 0.6617, 0.7215], ["Ga", 0.0421, 0.064, 0.0767], ["Si", 0.7051, 0.3415, 0.5845], ["O", 0.2078, 0.4126, 0.6466], ["O", 0.1117, 0.5392, 0.4483], ["O", 0.1256, 0.4757, 0.0967], ["Si", 0.0235, 0.5663, 0.1001], ["O", 0.7381, 0.8083, 0.7311], ["O", 0.7881, 0.2962, 0.6892], ["Si", 0.4845, 0.8606, 0.9621], ["Si", 0.2492, 0.913, 0.9259], ["O", 0.4569, 0.0689, 0.4986], ["O", 0.346, 0.0348, 0.1866], ["O", 0.3584, 0.0042, 0.7102], ["O", 0.5087, 0.3757, 0.1482], ["O", 0.0016, 0.4632, 0.6577], ["N", 0.5648, 0.621, 0.7161]]}, "run_times": ["r²SCAN and HSE06 on the channel's crystal in our DFT code (8 atoms): 8 s on 16 vCPUs (Intel Xeon).", "melt, quench and vibrations of the glass with PET-MAD, 6 runs (118 atoms): 1,770 to 1,941 s each on 4 vCPUs (Intel Xeon).", "r²SCAN relaxation of the glass in our DFT code, 6 runs (118 atoms): 139 to 835 s each on 16 vCPUs (AMD EPYC).", "levels of the glass in our DFT code, once with HSE06 and twice with dielectric-dependent PBE0, 6 runs (118 atoms): 294 to 612 s each on 16 vCPUs (AMD EPYC).", "melt and quench of the insulator on the channel with PET-MAD, 10 runs (292 atoms): 551 to 3,168 s each on 16 vCPUs (AMD EPYC, Intel Xeon).", "r²SCAN relaxation of the stack in our DFT code, 10 runs (388 atoms): 219 to 612 s each on 16 vCPUs (Intel Xeon)."]}